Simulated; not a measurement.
{"formula": "CuGaS2", "space_group": "I-42d", "property": "an insulator's band gap by Slater's half-occupation idea, a semilocal stand-in for GW", "method": {"name": "the DFT-1/2 method, starting from the crystal as relaxed in r²SCAN", "program": "VASP 6.6.1; Quantum ESPRESSO 7.5 for the free atoms' tabulated potentials", "run_in": "PBEsol-1/2", "in_general": "Ferreira, Marques and Teles's method (2008) adds to PBEsol the change in an atom's potential on losing half an electron, cut off to give the widest gap. It is self-consistent, without spin–orbit coupling. Against Tran and Blaha's measured gaps (2017), ours average 0.3 eV too wide for 32 semiconductors (at worst 1.0), and too narrow for five wide-gap oxides (0.5), seven wide-gap halides (1.0), and copper(I) oxide and halides (0.9). Quantum ESPRESSO's atomic code gives that change in the potential, and VASP the levels. Our own scripts trim the change, add it to the PAW data, choose the shells and radii, and find the band edges.", "caveats": ["The compounds of copper(I) that we compared with measurement have much Cu d at the top too. On average the gaps of three halides and an oxide came out 0.9 eV too narrow, and those of six chalcopyrites with S, Se or Te 0.3 eV.", "Its base functional and its rule for d shells were kept here partly because the alternatives overshot measured gaps further, and this crystal may have been among those compared."]}, "notes": ["In plain PBEsol, the valence top's projection on the atoms' orbitals is 60% Cu d and 36% S p. Half an electron was taken from each of Cu 3d and S 3p."], "structure": {"cell": {"a": 5.319, "c": 10.513}, "sites": [["Cu", "4a", 0, 0, 0], ["Ga", "4b", 0, 0, 0.5], ["S", "8d", 0.2501, 0.25, 0.125]], "relaxed_in": "r²SCAN", "starting_structure": "a measured one from the Crystallography Open Database"}, "values": {"band_gap_in_PBEsol-1/2_in_eV": 1.97, "excess_of_the_least_direct_gap_over_the_band_gap_in_PBEsol-1/2_in_eV": 0}, "notes_on_the_results": {"notes": ["Band gap in PBEsol-1/2, by VASP, on the structure that r²SCAN gave: 1.97 eV, direct, at Γ.", "The radii were scanned on a coarser k-mesh, where plain PBEsol gives a gap of 0.78 eV. With Cu 3d's potential cut off at 1.13, 1.32 and 1.54 Å, the gap is 1.93, 1.96 and 1.93 eV, against 1.06 without it, so 1.32 Å was taken. With S 3p's potential cut off at 1.59, 1.86 and 2.17 Å, the gap is 1.84, 1.96 and 1.84 eV, against 1.33 without it, so 1.86 Å was taken.", "With the correction, the projection is 61% Cu d and 35% S p at the valence top, and 42% Ga s, 37% S s and 12% S p at the conduction bottom. The compounds of copper(I) that we compared with measurement have much Cu d at the top too. On average the gaps of three halides and an oxide came out 0.9 eV too narrow, and those of six chalcopyrites with S, Se or Te 0.3 eV.", "Band gap in r²SCAN itself, by our DFT code in the ground state: 1.25 eV, direct, at Γ."]}, "run_times": {"this_calculation": ["VASP, PBEsol-1/2 ground state and band-edge search, with the coarser runs that choose the correction (8 atoms, 75 k-points): 2.2 min on 16 vCPUs (AMD EPYC)."]}}